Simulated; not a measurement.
{"formula": "CaMg2I6", "space_group": "C2/m", "property": "relaxed structure and formation energy", "method": {"name": "r²SCAN+rVV10", "program": "our DFT code", "known_error": "On layered crystals in our tests, it missed measured formation enthalpies by 0.08 eV per atom and volumes by 1.9% on average. Its competing phases and elements may have used any of our builds. Put on one zero, their energies agreed within 0.13 meV per atom in nine of ten, but about one magnetic run in fifty ended in another state."}, "notes": ["The values with spin–orbit coupling rest on a further run, with no atom moved. All the others leave it out. In our tests on six compounds, our DFT code and VASP differed by 0.01 eV per atom on average in the coupling's effect on the formation energy.", "The hull is built from a list of measured and predicted phases of these elements, in the same method. Most of those were relaxed by a learned potential and then loosely by DFT, which in a few left the potential's cell as it was.", "A label such as I1 counts that element's sites, in the structure's order.", "The formation energy is relative to fcc Ca, hcp Mg and solid I₂.", "The gap of a halide in r²SCAN+rVV10 is typically 25 to 35% too narrow, by our tests.", "With spin–orbit coupling a gap in r²SCAN+rVV10 is usually too narrow, so it needn't be nearer the real one than the gap without."], "caution": "Some of these results are doubtful; see the notes after them.", "structure": {"cell": {"a": 15.767, "b": 4.245, "c": 10.141, "beta": 105.09}, "sites": [["Ca", "2a", 0, 0, 0], ["Mg", "4i", 0.3315, 0, 0.6624], ["I", "4i", 0.0357, 0, 0.3161], ["I", "4i", 0.3017, 0, 0.3656], ["I", "4i", 0.3533, 0, 0.9594]], "relaxed_in": "r²SCAN+rVV10", "before_relaxation": {"source": "a calculated one from the Alexandria database", "space_group": "C2/m", "cell": {"a": 16.928, "b": 4.288, "c": 11.386, "beta": 112.76}, "sites": [["Ca", "2a", 0, 0, 0], ["Mg", "4i", 0.3313, 0, 0.661], ["I", "4i", 0.0383, 0, 0.2933], ["I", "4i", 0.299, 0, 0.3884], ["I", "4i", 0.3549, 0, 0.9337]]}}, "values": {"formation_energy_eV_per_atom": -1.42, "energy_above_hull_meV_per_atom": 11, "cohesive_energy_eV_per_atom": 3.04, "band_gap_eV": 4.01, "gap_is_direct": false, "least_direct_gap_eV": 4.06, "density_g_per_cm3": 4.31, "volume_Å3_per_atom": 36.41, "magnetic_order": "none", "formation_energy_with_spin_orbit_eV_per_atom": -1.401, "band_gap_with_spin_orbit_eV": 3.69, "least_direct_gap_with_spin_orbit_eV": 3.74, "dimensions_of_bonding": 2, "is_polar": false, "nearest_neighbours_Å": {"Mg–I": 2.92, "Ca–I": 3.09}, "neighbours": {"Ca": "6 I (4 at 3.09 and 2 at 3.11 Å) [CaI₆ octahedron, angles 86 to 94°]", "Mg": "6 I (1 at 2.92, 1 at 2.94 and 4 at 2.95 Å) [MgI₆ octahedron]", "I1": "2 Mg at 2.95 Å and 1 Ca at 3.11 Å", "I2": "3 Mg (1 at 2.92 and 2 at 2.95 Å)", "I3": "1 Mg at 2.94 Å and 2 Ca at 3.09 Å"}, "lowest_mixture_of_other_formulas": [{"formula": "MgI2", "space_group": "P-3m1", "share_of_atoms": 0.667, "formation_energy_eV_per_atom": -1.223, "structure_is_from": "the Materials Project"}, {"formula": "CaI2", "space_group": "P-3m1", "share_of_atoms": 0.333, "formation_energy_eV_per_atom": -1.849, "structure_is_from": "the Materials Project"}], "energy_above_that_mixture_meV_per_atom": 11}, "notes_on_the_results": {"notes": ["DFT reaches this structure both by itself and after a learned potential has taken the relaxation's first steps. No distortion of lower symmetry was looked for, except any that an order of spins or orbitals brings, so the crystal may be unstable against one.", "Through its 6 I, Ca shares edges with 2 Ca and 4 Mg. Through its 6 I, Mg shares edges with 2 Ca and 4 Mg.", "The strongest bonds, judged by their lengths, form layers, and the shortest contact between those is I–I at 4.15 Å.", "Learned potentials relaxed some other structures of this formula and put them higher, and DFT didn't calculate them, so one may still be lower.", "No moments survive from a start with parallel spins.", "The band gap is indirect, from Γ to a point near k = (0.96, 0.44, −0.09). The least direct gap lies at Γ. Here k is in the reciprocal axes of the conventional cell."]}, "run_times": {"relaxation_and_ground_state": ["The learned potential PET-MAD, first guess at the structure, which DFT may not use (9 atoms): 8 s on 4 vCPUs (AMD EPYC).", "Our DFT code, r²SCAN+rVV10 single point, 3 runs (9 atoms): from 9 s (25 k-points) to 31 s (36 k-points, spin-polarised) on 4 vCPUs (Intel Xeon), summing to 61 s.", "Our DFT code, r²SCAN+rVV10 relaxation, 2 runs (9 atoms): 4 s (120 k-points, 2 steps) and 5 s (36 k-points, 6 steps) on 16 vCPUs (AMD EPYC).", "Our DFT code, r²SCAN+rVV10 relaxation, 2 runs (9 atoms): 12 s (25 k-points, 2 steps) and 24 s (20 k-points, 6 steps) on 4 vCPUs (Intel Xeon).", "Our DFT code, r²SCAN+rVV10 single point with band energies (9 atoms, 36 k-points, bands at 78 k-points): 16 s on 16 vCPUs (Intel Xeon).", "Our DFT code, r²SCAN+rVV10 single point with band energies, 2 runs (9 atoms, 36 k-points): 16 s (bands at 14 k-points) and 16 s (bands at 15 k-points) on 4 vCPUs (Intel Xeon).", "Our DFT code, r²SCAN+rVV10+SOC single point with band energies, 2 runs (9 atoms, 25 k-points): 5 s (bands at 10 k-points) and 17 s (with a search for the band edges over many further k-points) on 16 vCPUs.", "Together these used 22 vCPU-minutes."]}}